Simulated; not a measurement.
{"formula": "CaTa2Ir2", "space_group": "I4/mmm", "property": "orbital make-up of the electronic states", "method": {"name": "r²SCAN, with Löwdin's projections of the states", "program": "our DFT code", "known_error": "In our tests on 61 crystals, our DFT code and VASP agreed within 0.05 eV on a centre and 1 point on a share nine times in ten, but another choice of orbitals often changes a share by 10 to 60% of itself, and typically moves a centre by 0.1 eV, or by 0.3 for an early metal's d and 0.7 for a metal's p."}, "notes": ["Our DFT code projects the states on free atoms' orbitals, made orthogonal by Löwdin's method, and our own script averages over energy, so counts and shares are approximate.", "A shell's centre is the mean energy of the middle 80% of its filled states, over all its element's atoms, and its marks are the means around their 10% and 90% points. Its count includes its share of the bonds, so a formally empty shell has one too.", "Energies are from the Fermi level, and states are counted down to −12 eV, or −17 for Ta 5d. A shell may have gaps between its marks, so its centre is a mean and needn't be a level. Weight in a distant band can pull a mark far out, and the centre too.", "Densities of states are of both spins, and are converged to about 5%, except beside narrow peaks and in dips. Those at the Fermi level are averaged over about 0.1 eV, so beside a steep edge they take in its tail.", "The rest of the states lies in shells that aren't named, such as most elements' outer s, or in no orbital, as between the atoms. Most metals' empty p shells aren't projected on, so their neighbours' counts and shares take in part of that weight.", "The empty d shell of Ca is projected on for the shares, and not for the counts.", "The d shell of Ca is wide enough to take in part of the neighbours' states, so its weight at the Fermi level can be too high.", "These states are calculated without spin–orbit coupling, which would split Ir 5d and Ta 5d."], "values": {"filled_shells": {"Ta 5d": {"electrons_per_atom": 4.0, "centre_eV": -3.05, "lower_mark_eV": -5.1, "upper_mark_eV": -0.7}, "Ir 5d": {"electrons_per_atom": 7.9, "centre_eV": -3.86, "lower_mark_eV": -5.0, "upper_mark_eV": -2.2}}, "states_at_the_fermi_level_per_eV_per_atom": 0.54, "mean_states_per_eV_per_atom_in_ranges_from_the_fermi_level": {"−1.5 to 0 eV": 0.52, "−0.3 to 0 eV": 0.31, "0 to 0.3 eV": 0.69, "0 to 1.5 eV": 0.8}, "shares_at_the_fermi_level_percent": {"Ta 5d": 46, "Ca 3d": 14, "Ir 5d": 14, "the rest": 26}, "states_at_the_fermi_level_per_eV_per_atom_of_its_element": {"Ca 3d": 0.39, "Ta 5d": 0.63, "Ir 5d": 0.18}}, "structure": {"cell": {"a": 4.429, "c": 10.483}, "sites": [["Ca", "2a", 0, 0, 0], ["Ta", "4d", 0, 0.5, 0.25], ["Ir", "4e", 0, 0, 0.3754]], "relaxed_in": "r²SCAN", "starting_structure": "a calculated one from the Open Quantum Materials Database"}, "ground_state": {"method": "r²SCAN", "program": "our DFT code", "energy_above_hull_meV_per_atom": 0, "magnetic_order": "none"}, "notes_on_the_results": {"notes": ["Within 1.5 eV of the Fermi level the density of states, per eV and atom and averaged over about 0.1 eV, is highest (1.70) at the upper end of that range. Within 1.5 eV of the Fermi level it is lowest (0.26) at −0.20 eV."]}, "run_times": {"this_property": ["Our DFT code, r²SCAN single point with density of states, 2 runs (5 atoms, 9×9×9 k-mesh, 16×16×16 k-mesh for the density of states): 29 to 38 s each on 4 vCPUs (AMD EPYC).", "Of these, the runs added for the analysis of the shells (methods run: r²SCAN) used 2.5 vCPU-minutes.", "Of these, the runs added for the analysis of the Fermi level (methods run: r²SCAN) used 1.9 vCPU-minutes.", "A calculation may also rest on runs that weren't added for it."]}}